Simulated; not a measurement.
{"formula": "In2O3", "space_group": "R-3c", "property": "band gap", "method": {"name": "HSE06, without phonons or spin–orbit coupling, but for the values that name the coupling", "program": "dft", "known_error": "In our tests on 31 oxides and halides of Zn, Cd, Ga, In, Ge, Sn or Sb, HSE06's gap was nearly always narrower than the measured one, by 0.55 eV on average."}, "notes": ["The remaining notes are on the crystal's structure and ground state.", "The measured crystal that matches it was made under high pressure, and may be only metastable at normal pressure.", "A real form can lie above another if it is made at high pressure or temperature. DFT can also misrank two forms, as r²SCAN puts rutile above anatase, and hcp Co above bcc."], "caution": "The crystal's structure or ground state is in some doubt; see the notes after the results.", "structure": {"cell": {"a": 5.508, "c": 14.559}, "sites": [["In", "12c", 0, 0, 0.1429], ["O", "18e", 0.2966, 0, 0.25]], "relaxed_in": "r²SCAN", "starting_structure": "a measured one from the Crystallography Open Database"}, "values": {"band_gap_eV": 2.74, "gap_type": "direct", "valence_top_at": "Γ", "conduction_bottom_at": "Γ", "least_direct_gap_eV": 2.74, "band_gap_with_spin_orbit_eV": 2.74}, "measured": ["The measured band gap is 3.02 ± 0.15 eV, at an unstated temperature, on single-crystalline material, taken here to be of the form with space group R-3c (King et al., Physical Review B, 2009).", "A measured gap includes the effects of vibrations and of spin–orbit coupling, which usually narrow it, and an optical one is lower again by the exciton's binding. Where the gap is indirect, a value that isn't said to be direct or indirect may be the lowest direct gap.", "Measured on In2O3 (cubic, Ia-3): band gap 2.8 eV.", "Measured: band gap 3.0 eV (corundum type, approximate).", "Measured on In2O3 (Ia-3): band gap 2.93 eV (single crystal, photoelectron spectroscopy).", "Measured: optical gap 3.7 eV (corundum (α)).", "Measured on In2O3 (Ia-3): optical gap 3.7 eV (roughly, the onset of strong absorption, above a weak onset, at an unstated temperature)."], "ground_state": {"method": "r²SCAN", "program": "dft", "energy_above_hull_meV_per_atom": 21, "band_gap_eV": 1.8, "magnetic_order": "none"}, "notes_on_the_results": {"notes": ["Spin–orbit coupling doesn't change the gap in r²SCAN on this structure, and so is taken not to change HSE06's.", "The remaining notes are on the crystal's structure and ground state.", "The crystal lies 21 meV per atom above another structure of this formula, a measured one (COD 2310009) in space group Ia-3."]}, "run_times": {"this_property": ["HSE06 single point with band energies, 2 runs (10 atoms, 4×4×4 k-mesh, bands at 1 k-point): 13 to 46 s each on 16 vCPUs.", "r²SCAN+SOC single point with band energies (10 atoms, 4×4×4 k-mesh, with a search for the band edges): 49 s on 16 vCPUs (AMD EPYC).", "Together these used 29 vCPU-minutes.", "Of these, the runs added for a study of the band edges with spin–orbit coupling used 13 vCPU-minutes."]}}